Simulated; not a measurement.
{"formula": "RbCO2N5", "space_group": "Cc", "property": "Seebeck coefficient against doping and temperature", "of": {"carriers": "holes"}, "method": {"name": "Boltzmann equation at a constant relaxation time, on r²SCAN's bands with spin–orbit coupling", "program": "The DFT code and BoltzTraP2 26.3.1", "known_error": "In our only tests with gaps over 1 eV in r²SCAN, on three oxides and TiCoSb, whose gaps reach 2.2 eV, it fell short of all 14 measured coefficients, typically by a third. Our checks add no k-points between the lines that a note describes, so a value can occasionally be off by several times what they show, above all where many bands cross near an edge, as in a supercell."}, "notes": ["Each mass is that of one parabolic band with as many holes and the same conductivity or Seebeck coefficient.", "The values without an axis are for grains of all orientations side by side. In so low a symmetry the axes are the conductivity's principal ones, which are found anew at each doping and temperature.", "While one sign of carrier conducts, the coefficient depends on how the relaxation time changes with energy, and not on its length. The second set of values has scattering in proportion to the density of states, which in doped crystals missed measurements by more, nearly always falling short, and sometimes had the wrong sign.", "Doping only moves the Fermi level in the static crystal's bands, which is crude at 10²¹ per cm³. Phonon drag and polarons are left out, and whether the crystal can be so doped or so heated isn't calculated.", "The remaining notes are on the crystal's structure and ground state.", "The gap in r²SCAN is typically 20 to 30% too narrow, by our tests."], "caution": "Some of these results are doubtful; see the notes after them.", "structure": {"cell": {"a": 12.038, "b": 5.159, "c": 8.805, "beta": 93.95}, "sites": [["Rb", "4a", 0, 0.0562, 0], ["C", "4a", 0.2489, 0.263, 0.7807], ["O", "4a", 0.2253, 0.0967, 0.4252], ["O", "4a", 0.3926, 0.0491, 0.9061], ["N", "4a", 0.1396, 0.4981, 0.1514], ["N", "4a", 0.1413, 0.2935, 0.7396], ["N", "4a", 0.2429, 0.4096, 0.1416], ["N", "4a", 0.2911, 0.0585, 0.8769], ["N", "4a", 0.314, 0.4417, 0.7235]], "relaxed_in": "r²SCAN", "starting_structure": "a measured one from the Crystallography Open Database"}, "values": {"net_doping_per_cm3": [1e+18, 1e+19, 1e+20, 1e+21], "seebeck_coefficient_microvolt_per_K": {"300 K": [828, 630, 431, 230], "600 K": [866, 668, 469, 270], "900 K": [913, 714, 516, 319]}, "seebeck_coefficient_with_scattering_by_density_of_states_microvolt_per_K": {"300 K": [841, 643, 444, 244], "600 K": [906, 708, 510, 313], "900 K": [995, 797, 599, 403]}, "seebeck_coefficient_by_axis_microvolt_per_K": {"best conducting": {"300 K": [820, 622, 423, 222], "600 K": [868, 669, 471, 272], "900 K": [930, 732, 534, null]}, "second": {"300 K": [839, 641, 442, 243], "600 K": [871, 672, 474, 274], "900 K": [895, 696, 498, 299]}, "third": {"300 K": [841, 642, 444, 240], "600 K": [null, null, null, null], "900 K": [874, 676, 477, 277]}}, "conductivity_over_relaxation_time_1e18_per_ohm_m_s": {"300 K": [0.00072, 0.0072, 0.072, 0.68], "600 K": [0.00048, 0.0048, 0.048, 0.46], "900 K": [0.00039, 0.0039, 0.039, 0.38]}, "conductivity_over_relaxation_time_by_axis_1e18_per_ohm_m_s": {"best conducting": {"300 K": [0.0013, 0.013, 0.13, 1.2], "600 K": [0.00084, 0.0084, 0.083, 0.8], "900 K": [0.00072, 0.0072, 0.072, null]}, "second": {"300 K": [0.00044, 0.0044, 0.043, 0.42], "600 K": [0.00031, 0.0031, 0.031, 0.3], "900 K": [0.00025, 0.0025, 0.025, 0.25]}, "third": {"300 K": [0.00041, 0.0041, 0.041, 0.41], "600 K": [null, null, null, null], "900 K": [0.00021, 0.0021, 0.021, 0.2]}}, "fermi_level_below_the_valence_band_top_eV": {"300 K": [-0.21, -0.15, -0.09, -0.03], "600 K": [-0.45, -0.34, -0.22, -0.09], "900 K": [-0.71, -0.53, -0.35, -0.17]}, "conductivity_mass_in_electron_masses": {"300 K": [39, 39, 39, 41], "600 K": [59, 59, 59, 61], "900 K": [72, 72, 72, 74]}, "seebeck_mass_in_electron_masses": {"300 K": [13, 13, 13, 12], "600 K": [9.0, 9.0, 8.9, 8.6], "900 K": [8.6, 8.6, 8.6, 8.5]}, "highest_power_factor_over_relaxation_time_1e10_W_per_m_K2_s": {"300 K": 3.6, "600 K": 3.3, "900 K": 3.9}, "doping_at_that_power_factor_per_cm3": {"300 K": 1e+21, "600 K": 1e+21, "900 K": 1e+21}, "seebeck_coefficient_at_that_power_factor_microvolt_per_K": {"300 K": 230, "600 K": 270, "900 K": 319}, "gap_of_these_bands_eV": 3.25}, "ground_state": {"method": "r²SCAN", "program": "dft", "energy_above_hull_meV_per_atom": 626, "magnetic_order": "none"}, "notes_on_the_results": {"notes": ["The holes are so heavy that they may hop rather than move in bands, which the calculation assumes.", "The bands have a gap of 3.25 eV, against a gap of 3.25 eV without spin–orbit coupling.", "Within 0.3 eV of their top, the valence bands have maxima at the zone-boundary point k = (0.5, 0.5, 0) (one valley), at the zone-boundary point k = (1, 0, 0) (one valley, 0.04 eV lower), at the zone-boundary point k = (1, 0, 0) (one valley, 0.14 eV lower), at the zone-boundary point k = (0.5, 0.5, −0.5) (2 valleys, 0.16 eV lower) and further off at other points. Here k is in the reciprocal axes of the conventional cell. Valleys with a barrier of under 15 meV between them count as one. Where two bands cross, the interpolation can make the crossing look like a valley.", "The sums count the calculated bands' states within 1.2 eV of the band edges, with BoltzTraP2's limit on the Fermi function's argument (fd._FD_XMAX) set to 60. For the second set, our script finds the mean squared velocity at each energy in bins of 0.005 meV, on up to eight randomly shifted k-meshes.", "BoltzTraP2 interpolated the bands from 190 k-points that symmetry leaves distinct, and misses further points near the edges by about 1 meV. The crystal's lattice planes lie up to 8.8 Å apart, so each k-point near a band edge was put on a line of 12 across the zone, at right angles to those planes. As a check, the sums were repeated with lines of half as many, and with a Fourier series that is smoother from one line to the next, each time with other random shifts. That changes the given tables of Seebeck coefficients and conductivities by 5% or less, with a coefficient's size taken as at least 86 μV/K and at most 500. Any that it changes by over 5%, or doesn't give, is null, as is an axis's coefficient wherever its conductivity is. So is any mass or power factor that rests on one, or itself changes by over 10%, or whose best doping isn't settled.", "The highest power factor is sought among the dopings of 10¹⁷ to 10²¹ per cm³ that give the coefficient the carriers' own sign, and leave the Fermi level within 0.5 eV of the gap. At 300, 600 and 900 K it is still rising at one of those limits."]}, "run_times": {"this_property": ["r²SCAN+SOC single point with band energies, 2 runs (18 atoms, 30 k-points): 20 s (bands at 32 k-points) and 30 s (bands at 50 k-points) on 16 vCPUs (AMD EPYC).", "r²SCAN+SOC single point with band energies (18 atoms, 30 k-points, bands at 146 k-points): 90 s on 16 vCPUs (Intel Xeon).", "BoltzTraP2, band interpolation and Boltzmann transport, 3 runs (18 atoms, 28 bands): from 25 s (100 irreducible k-points) to 33 s (190 irreducible k-points) on 4 vCPUs (AMD EPYC), summing to 87 s.", "BoltzTraP2, band interpolation and search for valleys (18 atoms, 28 bands, 50 irreducible k-points): 3 s on 4 vCPUs (Intel Xeon).", "Together these used 43 vCPU-minutes."]}}